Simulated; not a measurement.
{"material": "amorphous HfAl₂O₅", "defect": "Zr in place of Al", "method": "These results are calculated by density functional theory, in the hybrid HSE06 unless a key names another functional. The film is modelled by 6 periodic cells, with no surface, which were chosen from 8 for a low energy and a wide gap. First the learned potential PET-MAD-S 1.6 quenched them from the melt at about 70 K/ps, with springs to keep hot anions from pairing. r²SCAN then aged each by keeping whichever of over 100 local disturbances lowered it, and r²SCAN+rVV10 relaxed it to zero stress. Plain r²SCAN then relaxed its atoms once more. Each site is a random Al atom of a cell. The film only relaxes about the defect, and isn't melted or annealed with it, so an impurity that was there during growth may be bonded otherwise. Our plane-wave PAW DFT code relaxed each charge at fixed volume and spin, first in r²SCAN (500 eV) from distorted starts and from the neighbouring charges' structures, and then in HSE06 (450 eV) from the best of those, at the k-point (¼, ¼, ¼), with Γ too for the band edges. Spin–orbit coupling and zero-point motion are left out. Charged cells have Kumagai and Oba's correction, and vertical levels that of Gake et al., both in our own code, with the film's dielectric constants from perturbation theory in r²SCAN, at Γ in one to three of its cells.", "known_error": "In our tests, mostly on vacancies, H and main-group guests in oxides and nitrides, a site's thermodynamic level in HSE06 moved by 0.05 eV in VASP at the same structures (root mean square), by 0.2 in a cell four times as large, and by 0.2 with 60% more starts, which moved a mean of six sites by 0.1. Most hardly moved, and a few by 1 eV or more. Those starts moved HSE06's vertical levels by 0.4 eV, and formation energies in both HSE06 and r²SCAN by 0.2, apart from two sites in Si₃N₄. Where we compared them, HSE06's gaps of such cells lay from about 1.5 eV under measured ones (SiO₂ and AlN) to about 1 over (Nb₂O₅), so whether a level near an edge is in a real film's gap isn't settled.", "check_against_measurements": "In HSE06, eleven vertical levels in amorphous oxides were 0.9 eV from measured absorption, photoemission and detrapping energies (root mean square), which misses our bar of 0.6, though an absorption also has the attraction that these leave out. The error in a change was 1.2 eV, against 2.1 for predicting none. HSE06's thermodynamic levels in two silicate glasses failed against redox potentials in melts: under 80% of pairs were in order, and changes were worse than predicting none. A melt compensates each charge and these cells don't, and the errors follow the defect's charge, by about 1 eV for each unit.", "definitions": "A level is the Fermi level at which two relaxed charges are equal in energy, whatever barrier lies between them. A vertical level keeps the atoms of its first charge, and has no attraction between electron and hole. Each method's edges are its own highest filled and lowest empty levels of the same cell with nothing added. They can be tail states, and they and the film's own traps can lie on the miscoordinated atoms that a fast quench leaves. U is the level at which a charge gains an electron less that at which it loses one. It is given only at sites where every carrier is on or beside the defect, and the spin on the Zr changes in both steps with no bond between anions made or broken, so its mean needn't be the difference of the mean levels. A carrier counts as spread if under about half of it lies in a sphere of 15 atoms' volume. So small a cell can't hold a shallow, hydrogen-like state. A state with no unpaired electron is spin-restricted. Each method has its own state of each charge, which is the lowest that it found, except that one with a spread carrier has to be 0.7 eV lower to count, and one with a carrier trapped elsewhere 0.5 eV. Charges that weren't tried can be lower, as the film itself can trap further carriers. A bond is any contact within 0.45 Å of the covalent radii's sum that no third atom bridges at over 80°. Formation energies have the Fermi level at the method's own valence edge, and exchange atoms with ω-Zr and fcc Al. They leave out what the glass itself gained, where undoing the defect shows a gain. If the Zr held all the change, its formal valence would be the charge plus 3. An atom's spin or share is that in its Voronoi cell.", "charges_tried": ["+1", "0", "−1"], "site": "5 of 6", "place_angstrom": [4.25, 2.27, 3.97], "bonds_of_the_Al_that_was_there_in_r2scan": "O at 1.70, O at 1.75, O at 1.76, O at 1.81 Å", "the_host_cells_atoms_by_number_of_bonds_in_r2scan": {"Al": {"4": 15, "5": 12, "6": 1}, "Hf": {"5": 1, "6": 10, "7": 3}, "O": {"2": 6, "3": 56, "4": 8}}, "structure_before_relaxing_made_from_the_r2scan_host": {"lattice_angstrom": [[10.618, 0.159, -0.004], [0.159, 11.308, 0.23], [-0.005, 0.229, 10.898]], "positions_angstrom": {"Al1": [0.99, 9.96, 5.15], "Al2": [2.52, 11.26, 3.13], "Al3": [4.6, 9.72, 4.42], "Al4": [9.24, 10.96, 9.61], "Al5": [3.45, 5.4, 7.94], "Al6": [0.37, 10.29, 1.71], "Al7": [7.95, 9.86, 1.03], "Al8": [1.33, 5.86, 6.26], "Al9": [2.02, 4.98, 10.68], "Al10": [8.77, 0.58, 6.3], "Al11": [4.76, 6.37, 10.6], "Al12": [8.96, 1.45, 0.62], "Al13": [5.3, 5.09, 2.77], "Al14": [1.32, 0.73, 10.4], "Al15": [6.18, 1.04, 2.01], "Al16": [0.28, 8.64, 10.12], "Al17": [4.34, 3.21, 1.13], "Al18": [1.11, 1.17, 5.49], "Al19": [1.08, 3.37, 8.15], "Al20": [9.32, 8.65, 3.55], "Al21": [3.36, 9.65, 9.55], "Al22": [10.14, 5.83, 8.77], "Al23": [3.46, 7.29, 4.1], "Al24": [6.49, 0.38, 4.96], "Al25": [2.28, 7.64, 0.85], "Al26": [2.99, 8.5, 6.92], "Al27": [2.62, 1.19, 8.22], "Hf28": [7.99, 7.47, 10.2], "Hf29": [9.93, 8.75, 7.07], "Hf30": [6.82, 5.94, 7.63], "Hf31": [9.13, 1.92, 3.62], "Hf32": [6.51, 9.34, 7.4], "Hf33": [1.32, 2.82, 2.35], "Hf34": [6.52, 7.05, 4.59], "Hf35": [5.72, 0.67, 9.84], "Hf36": [5.57, 2.73, 7.17], "Hf37": [8.48, 2.88, 8.6], "Hf38": [5.12, 9.12, 1.51], "Hf39": [1.18, 5.87, 3.1], "Hf40": [9.1, 4.32, 5.71], "Hf41": [8.8, 5.41, 2.33], "O42": [9.84, 7.03, 2.91], "O43": [-0.4, 8.75, 5.03], "O44": [10.76, 5.18, 5.09], "O45": [4.16, 9.29, 8.01], "O46": [4.97, 4.94, 0.99], "O47": [6.89, 5.74, 3.03], "O48": [3.45, 5.52, 9.72], "O49": [10.42, 11.64, 10.9], "O50": [6.49, 10.65, 1.79], "O51": [8.18, 5.79, 0.59], "O52": [8.33, 10.14, 6.82], "O53": [2.52, 7.51, 2.63], "O54": [5.89, 7.5, 6.52], "O55": [1.64, 2.17, 9.41], "O56": [6.76, 1.24, 6.45], "O57": [10.59, 6.75, 7.27], "O58": [5.05, 4.78, 7.62], "O59": [10.23, 1.65, 1.87], "O60": [4.64, 5.96, 4.13], "O61": [2.31, 4.28, 3.22], "O62": [3.49, 8.68, 5.24], "O63": [6.07, 6.77, 9.51], "O64": [2.81, 6.82, 7.22], "O65": [4.97, 3.37, 2.82], "O66": [10.62, 11.42, 5.97], "O67": [7.7, 8.43, 4.06], "O68": [5.77, 10.23, 5.6], "O69": [8.99, 0.97, 8.14], "O70": [7.84, 5.96, 5.76], "O71": [7.95, 7.96, 8.06], "O72": [8.13, 0.37, 4.42], "O73": [9.1, 2.97, 10.39], "O74": [4.14, 7.57, 0.55], "O75": [10.39, 9.83, 8.73], "O76": [0.83, 8.78, 0.91], "O77": [2.26, -0.05, 4.84], "O78": [2.14, 8.4, 9.92], "O79": [8.38, 5.52, 8.87], "O80": [8.55, 3.84, 3.77], "O81": [9.14, 2.3, 5.74], "O82": [1.06, 10.2, 3.36], "O83": [5.16, 8.28, 3.45], "O84": [6.88, 8.38, 0.8], "O85": [0.81, 4.68, 9.48], "O86": [9.29, 9.92, 2.24], "O87": [1.63, 1.9, 6.98], "O88": [1.64, 6.0, 0.91], "O89": [4.33, 1.43, 8.38], "O90": [7.76, 1.75, 1.97], "O91": [5.18, 1.71, 0.68], "O92": [10.57, 4.48, 2.12], "O93": [4.48, 10.43, 10.74], "O94": [1.75, 0.12, 1.15], "O95": [4.0, 10.35, 2.89], "O96": [7.82, 0.41, 10.65], "O97": [10.08, 7.26, 9.83], "O98": [0.55, 2.11, 4.11], "O99": [2.31, 11.07, 9.36], "O100": [10.04, 3.94, 7.63], "O101": [2.12, 4.47, 7.22], "O102": [8.93, 9.39, 10.57], "O103": [7.35, 3.9, 7.08], "O104": [2.63, 3.32, 0.68], "O105": [5.53, 1.03, 3.66], "O106": [4.38, 2.61, 5.63], "O107": [2.01, 6.57, 4.81], "O108": [2.95, 1.66, 2.95], "O109": [6.58, 10.49, 9.0], "O110": [6.56, 2.34, 9.05], "O111": [1.36, 9.09, 6.71], "Zr112": [4.25, 2.27, 3.97]}}, "gap_in_hse06_ev": 5.74, "gap_in_r2scan_ev": 4.64, "levels": [{"charges": "+1/0", "above_valence_edge_in_hse06_ev": 5.0, "below_conduction_edge_in_hse06_ev": 0.74, "above_valence_edge_in_r2scan_ev": 4.05}, {"charges": "0/−1", "above_valence_edge_in_hse06_ev": 4.64, "below_conduction_edge_in_hse06_ev": 1.1, "above_valence_edge_in_r2scan_ev": 3.78}, {"charges": "+1/−1", "above_valence_edge_in_hse06_ev": 4.82, "below_conduction_edge_in_hse06_ev": 0.92, "above_valence_edge_in_r2scan_ev": 3.92}], "vertical_levels": [{"from_charge": "0", "to_charge": "+1", "above_valence_edge_in_hse06_ev": 3.52, "below_conduction_edge_in_hse06_ev": 2.22}, {"from_charge": "−1", "to_charge": "0", "above_valence_edge_in_hse06_ev": 2.5, "below_conduction_edge_in_hse06_ev": 3.24}], "u_by_charge_in_hse06_ev": {"0": -0.36}, "states_in_hse06": [{"charge": "+1", "unpaired_electrons": 0, "lowest_of_the_charges_tried_at_fermi_levels": "below 4.82 eV", "formation_energy_in_r2scan_ev": -2.96, "correction_included_in_hse06_ev": 0.34, "bonds_of_the_added_Zr": "O at 1.90, O at 1.97, O at 2.00, O at 2.06, O at 2.26 Å", "unpaired_electrons_tried_in_either_method": [0], "starts": {"HSE06": 1, "r²SCAN": 7}, "largest_force_ev_per_angstrom": 0.021, "relaxed_positions_of_atoms_that_moved_over_0.15_angstrom": {"Al13": [5.48, 5.18, 2.55], "Al17": [4.42, 3.28, 0.96], "Al24": [6.36, 0.49, 4.98], "Hf33": [1.24, 2.59, 2.19], "Hf36": [5.63, 2.77, 7.33], "O46": [5.08, 4.98, 0.82], "O47": [7.02, 5.8, 2.95], "O60": [4.71, 5.86, 3.98], "O61": [2.37, 4.04, 3.32], "O65": [5.12, 3.46, 2.62], "O105": [5.41, 1.21, 3.71], "O106": [4.27, 2.72, 5.9], "O107": [2.19, 6.36, 4.83], "Zr112": [3.87, 2.83, 4.05]}}, {"charge": "0", "unpaired_electrons": 1, "carriers": "on or beside the defect", "formation_energy_in_r2scan_ev": 1.1, "bonds_of_the_added_Zr": "O at 1.92, O at 2.05, O at 2.07, O at 2.14, O at 2.28 Å", "atoms_with_most_spin": [{"atom": "Zr112", "spin": 0.36}, {"atom": "Hf36", "spin": 0.21, "from_the_added_atom_angstrom": 3.4, "bonds": "O at 2.00, O at 2.03, O at 2.13, O at 2.16, O at 2.17, O at 2.22 Å"}], "unpaired_electrons_tried_in_either_method": [1], "starts": {"HSE06": 1, "r²SCAN": 9}, "largest_force_ev_per_angstrom": 0.025, "relaxed_positions_of_atoms_that_moved_over_0.15_angstrom": {"Al13": [5.49, 5.09, 2.59], "Al15": [6.06, 1.12, 2.09], "Hf33": [1.3, 2.61, 2.23], "Hf39": [1.27, 5.75, 3.15], "O42": [9.99, 6.97, 2.91], "O46": [5.06, 4.96, 0.85], "O47": [7.03, 5.76, 2.96], "O60": [4.71, 5.87, 3.97], "O61": [2.4, 4.04, 3.37], "O65": [5.12, 3.39, 2.62], "O87": [1.47, 1.87, 7.01], "O105": [5.39, 1.13, 3.72], "O106": [3.97, 2.38, 6.09], "O107": [2.19, 6.38, 4.84], "Zr112": [3.93, 2.81, 4.21]}}, {"charge": "−1", "unpaired_electrons": 0, "carriers": "on or beside the defect", "lowest_of_the_charges_tried_at_fermi_levels": "above 4.82 eV", "formation_energy_in_r2scan_ev": 4.88, "correction_included_in_hse06_ev": -0.14, "bonds_of_the_added_Zr": "O at 2.02, O at 2.14, O at 2.16, O at 2.21, O at 2.32 Å", "other_minima": [{"uncorrected_energy_over_this_in_hse06_ev": 0.65, "unpaired_electrons": 2, "carriers": "some trapped elsewhere in the film"}], "unpaired_electrons_tried_in_either_method": [0, 2], "starts": {"HSE06": 2, "r²SCAN": 15}, "largest_force_ev_per_angstrom": 0.022, "relaxed_positions_of_atoms_that_moved_over_0.15_angstrom": {"Al1": [1.23, 10.2, 5.0], "Al2": [2.7, 11.28, 2.52], "Al3": [4.85, 9.91, 4.23], "Al6": [0.4, 10.4, 1.57], "Al11": [4.74, 6.1, 10.75], "Al13": [5.23, 4.93, 2.95], "Al14": [1.36, 0.77, 10.04], "Al15": [6.08, 0.92, 2.08], "Al17": [4.05, 2.96, 1.54], "Al18": [0.62, 1.38, 5.62], "Al20": [9.48, 8.65, 3.48], "Al21": [3.33, 9.77, 9.41], "Al24": [6.21, 0.66, 5.18], "Al26": [3.19, 8.57, 6.78], "Al27": [2.77, 1.45, 7.92], "Hf29": [10.23, 8.98, 6.88], "Hf33": [1.15, 2.82, 2.29], "Hf36": [5.58, 2.62, 7.32], "Hf38": [5.17, 8.98, 1.38], "O43": [-0.07, 8.85, 4.8], "O46": [4.79, 4.71, 1.22], "O47": [6.84, 5.64, 3.13], "O49": [10.51, 11.62, 10.74], "O50": [6.47, 10.64, 1.56], "O52": [8.44, 10.04, 6.85], "O55": [1.85, 2.32, 9.33], "O56": [6.9, 1.11, 6.76], "O57": [10.65, 6.96, 7.26], "O59": [10.17, 1.49, 1.84], "O61": [2.2, 4.18, 3.3], "O62": [3.59, 8.89, 5.06], "O63": [6.06, 6.47, 9.68], "O64": [2.91, 6.9, 7.15], "O65": [4.82, 3.23, 3.23], "O66": [10.54, 11.31, 5.89], "O67": [7.95, 8.28, 4.14], "O71": [7.66, 7.91, 8.23], "O72": [7.87, 0.55, 4.52], "O74": [4.17, 7.4, 0.58], "O77": [2.31, 0.45, 5.03], "O81": [9.34, 2.23, 5.78], "O82": [1.26, 10.52, 3.22], "O83": [5.43, 8.41, 3.38], "O87": [1.24, 2.0, 7.08], "O89": [4.45, 1.33, 8.57], "O91": [5.08, 1.66, 0.83], "O94": [1.83, 0.05, 0.74], "O95": [3.97, 10.15, 2.64], "O99": [2.38, 11.21, 8.98], "O101": [2.04, 4.61, 7.23], "O104": [2.47, 3.32, 0.73], "O105": [5.24, 0.5, 3.6], "O106": [3.65, 2.47, 6.57], "O108": [2.94, 1.65, 2.59], "O111": [1.6, 9.31, 6.58], "Zr112": [3.76, 1.96, 4.62]}}]}